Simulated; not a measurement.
{"formula": "Ag3IrBr2F6", "space_group": "C2/m", "property": "refractive index and optical absorption", "method": {"name": "r²SCAN by independent particles, moved to HSE06's gap, without excitons, local fields, phonons or spin–orbit coupling", "program": "dft", "known_error": "Our tests don't cover a spectrum that fails its checks."}, "notes": ["The remaining notes are on the crystal's structure and ground state.", "The magnetic orders were compared without spin–orbit coupling, which is strong on Ir, and can change which is lowest.", "r²SCAN can choose the wrong magnetic order, or give one to a crystal that really has none."], "caution": "Some of these results are doubtful; see the notes after them.", "structure": {"cell": {"a": 13.439, "b": 6.741, "c": 4.721, "beta": 88.87}, "sites": [["Ag", "2a", 0, 0, 0], ["Ag", "4f", 0.25, 0.25, 0.5], ["Ir", "2d", 0, 0.5, 0.5], ["Br", "4i", 0.1883, 0, 0.1323], ["F", "4i", 0.3862, 0, 0.739], ["F", "8j", 0.0653, 0.2925, 0.7076]], "relaxed_in": "r²SCAN", "starting_structure": "a calculated one from the Alexandria database"}, "values": {"refractive_index_at_589_nm": null, "onset_of_direct_absorption_at_1_per_μm_eV": null}, "ground_state": {"method": "r²SCAN", "program": "dft", "energy_above_hull_meV_per_atom": 0, "magnetic_order": "antiferromagnetic"}, "notes_on_the_results": {"notes": ["The unshifted direct gap is under 0.15 eV. The dipoles grow as one over that gap, and a shift doesn't shrink them, so the absorption near the edge can be far too high. So none of the figures in these notes is given as a value.", "Optical spectrum by independent particles, in the DFT code with r²SCAN, without excitons, local fields, phonons or spin–orbit coupling. Every transition is moved up by 0.31 eV, which makes the least direct gap 0.44 eV, as in HSE06. The band gap in HSE06 is 0.39 eV, and without phonons nothing is absorbed between the two.", "The transition across r²SCAN's least direct gap is weak: its Kane energy 2|p|²/m is 0.02 eV, as a mean over polarisations. No transition at that point up to 3.0 eV higher has a mean Kane energy of 1 eV.", "Averaged over polarisations, absorption reaches 1 per μm (10⁴ cm⁻¹) at 0.46 eV, which is 0.07 eV above the band gap of 0.39 eV, and 10 per μm at 0.68 eV. At 589 nm (2.10 eV) it is 8.4 per μm.", "Some polarisation reaches 1 per μm at 0.44 eV, and at 0.60 eV all of them do, a spread of 0.17 eV. The first polarisation lies along b and the last along c, 90° apart. In between, the strongest absorption falls back to 1.6 per μm, at 0.57 eV.", "Up to 7 eV, the mean ε₂, smoothed by 0.1 eV, has peaks of 20 at 0.8 eV, 2.1 at 1.9 eV and 2.4 at 5.0 eV.", "With the ions held, the mean permittivity is 11.08 in the static limit, for a long-wave index of 3.33 and a birefringence of 1.114. At 589 nm the mean refractive index is 1.40 (1.24 perpendicular to the bc plane, 1.27 along b and 1.69 along c), with a birefringence of 0.450. That photon's energy lies above the direct gap, so the index there is the real part of a complex one, and can change fast with the wavelength. The mean index doesn't rise from 656 nm to 486, where it is 1.79 and 1.58, so it has no Abbe number.", "Sunlight (AM1.5G) offers 67.1 mA/cm² above the band gap of 0.39 eV, of which a film 500 nm thick on a mirror, with no reflection at its front, absorbs 62.1. With only the radiative loss of a perfect absorber with that gap, the film's efficiency would be 8.3%.", "The shift exceeds the gap that it corrects, so the strength of the absorption near the edge is uncertain. In a magnet one shift for all transitions is crude, and those within an ion's own shell, which colour many such crystals, are missing. If p, d or f levels of Ir form a band edge, spin–orbit coupling mixes them, which can brighten a weak or forbidden transition, though not one that parity forbids, and can shrink the spread between polarisations.", "The remaining notes are on the crystal's structure and ground state.", "Without a U, the gap in r²SCAN of a compound with moments on an open d shell can be several times too narrow."]}, "run_times": {"this_property": ["HSE06 single point with band energies, 2 runs (24 atoms, 24 k-points, spin-polarised): 84 s (bands at 7 k-points) and 2.8 min (bands at 5 k-points) on 16 vCPUs.", "HSE06 single point with band energies (24 atoms, 24 k-points, bands at 5 k-points, spin-polarised): 2.7 min on 32 vCPUs (Intel Xeon).", "PBEsol+U single point, 6 runs (24 atoms, 9 k-points, spin-polarised): 21 to 36 s each on 4 vCPUs (Intel Xeon), summing to 2.9 min.", "PBEsol+U search for the lowest filling of the orbitals (24 atoms, 9 k-points, spin-polarised, light settings): 3.4 min on 4 vCPUs (Intel Xeon).", "r²SCAN single point with independent-particle optics (24 atoms, 216 k-points, 108-point k-mesh for the optics, 225 bands, k·p interpolation between the k-points, spin-polarised): 3.6 min on 16 vCPUs (Intel Xeon).", "r²SCAN single point with independent-particle optics (24 atoms, 216 k-points, 1 k-point for the optics, 39 empty bands, spin-polarised): 2.0 min on 16 vCPUs (Intel Xeon).", "Together these used 4.5 vCPU-hours."]}}